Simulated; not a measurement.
{"formula": "YRhIrIn", "space_group": "F-43m", "property": "plasma frequency and Fermi velocity", "method": {"name": "r²SCAN", "program": "The DFT code and BoltzTraP2 26.3.1", "known_error": "In our tests on 28 metals, its plasma frequencies missed the measured ones by 13% in the median and were mostly too high, most of all in the magnets Fe and FeSn, at 1.7 and 2.6 times the measured."}, "notes": ["BoltzTraP2 interpolated the bands from 624 irreducible k-points. The sums over the Fermi surface are at 300 K, without spin–orbit coupling. The plasma frequency is Drude's, unscreened. All electrons are taken to have one mean free path λ, which isn't calculated. Correlations that make electrons heavier are left out."], "structure": {"cell": {"a": 6.614}, "sites": [["Y", "4a", 0, 0, 0], ["Rh", "4c", 0.25, 0.25, 0.25], ["Ir", "4d", 0.75, 0.75, 0.75], ["In", "4b", 0.5, 0.5, 0.5]], "relaxed_in": "r²SCAN", "starting_structure": "a calculated one from the Alexandria database"}, "values": {"plasma_frequency_eV": 3.06, "rms_fermi_velocity_1e5_m_per_s": 4.92, "resistivity_times_mean_free_path_1e-16_ohm_m2": 30.7}, "ground_state": {"method": "r²SCAN", "program": "dft", "energy_above_hull_meV_per_atom": 90, "magnetic_order": "none"}, "notes_on_the_results": {"notes": ["On their own k-mesh, these sums have 0.27 states per eV and atom at the Fermi level."]}, "run_times": {"this_property": ["r²SCAN single point with band energies, 7 runs (4 atoms, 9×9×9 k-mesh): from 7 s (bands at 45 k-points) to 24 s (bands at 320 k-points) on 4 vCPUs (AMD EPYC), summing to 98 s.", "BoltzTraP2, band interpolation and Boltzmann transport, 4 runs (4 atoms, 5 bands): from 10 s (45 irreducible k-points) to 16 s (624 irreducible k-points) on 4 vCPUs (Intel Xeon), summing to 55 s.", "Together these used 10 vCPU-minutes."]}}